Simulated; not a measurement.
{"series": "Pt on C's site in different crystals, at a charge of 0, as a scatterer of heat", "what_changes": "the host, in order of its own conductivity", "about": "These values are gathered from the members' own records, and the series may have further members that aren't given here. A pair of members is compared in the methods that have both. The methods disagree on it if two put it in opposite orders, each by more than any stated margin, and it's otherwise too close to tell if one is within that margin. Signs are counted likewise. A percentage is null where the mean size is within the margin. Agreement between methods doesn't show that they're right.", "quantities": [{"quantity": "the thermal resistivity that 1e20 defects per cm³ add at 300 K, in m K/kW", "methods_and_checks": ["Each value is from VASP's force constants in that method, our T-matrix for one defect, and phono3py's Boltzmann equation, with our own sum over the three lowest branches. HSE06 and PBEsol take part of their force constants from r²SCAN, so the three aren't independent. Scattering by free carriers is left out, and for dopants that give them the measured added resistivity is typically four times r²SCAN's. For other impurities r²SCAN's is typically off by a factor of 1.6, either way. Both missed our pass mark of 1.5. Defects nearly always lower the conductivity, so the tally of signs says little here."], "members": [{"member": "4H-SiC", "note": "It's at 2a (0, 0, 0.1874).", "r²SCAN": 7.14, "HSE06": 7.08, "PBEsol": 7.62}, {"member": "3C-SiC", "r²SCAN": 5.64, "HSE06": 5.55, "PBEsol": 5.88}], "agreement": {"all methods": {"on_each_member's_sign": {"agree": 2, "disagree": 0}, "on_each_pair's_order": {"agree": 1, "disagree": 0}}, "HSE06 against r²SCAN": {"on_each_member's_sign": {"agree": 2, "disagree": 0}, "on_each_pair's_order": {"agree": 1, "disagree": 0}, "mean_difference": -0.075, "mean_absolute_difference_as_percent_of_the_mean_size": 1.2, "mean_absolute_difference_in_changes_between_members_as_percent_of_their_mean_size": 2.0}, "PBEsol against r²SCAN": {"on_each_member's_sign": {"agree": 2, "disagree": 0}, "on_each_pair's_order": {"agree": 1, "disagree": 0}, "mean_difference": 0.36, "mean_absolute_difference_as_percent_of_the_mean_size": 5.6, "mean_absolute_difference_in_changes_between_members_as_percent_of_their_mean_size": 16.0}}}, {"quantity": "the fall in the conductivity, as a mean over directions, at 300 K with 1e20 defects per cm³, in per cent", "methods_and_checks": ["Each value is from VASP's force constants in that method, our T-matrix for one defect, and phono3py's Boltzmann equation, with our own sum over the three lowest branches. HSE06 and PBEsol take part of their force constants from r²SCAN, so the three aren't independent. Scattering by free carriers is left out, and for dopants that give them the measured added resistivity is typically four times r²SCAN's. For other impurities r²SCAN's is typically off by a factor of 1.6, either way. Both missed our pass mark of 1.5. Defects nearly always lower the conductivity, so the tally of signs says little here."], "members": [{"member": "4H-SiC", "note": "It's at 2a (0, 0, 0.1874).", "r²SCAN": 74.6, "HSE06": 76.3, "PBEsol": 75.9}, {"member": "3C-SiC", "r²SCAN": 72.9, "HSE06": 74.2, "PBEsol": 73.1}], "agreement": {"margin": 1.0, "all methods": {"on_each_member's_sign": {"agree": 2, "disagree": 0}, "on_each_pair's_order": {"agree": 1, "disagree": 0}}, "HSE06 against r²SCAN": {"on_each_member's_sign": {"agree": 2, "disagree": 0}, "on_each_pair's_order": {"agree": 1, "disagree": 0}, "mean_difference": 1.5, "mean_absolute_difference_as_percent_of_the_mean_size": 2.0, "mean_absolute_difference_in_changes_between_members_as_percent_of_their_mean_size": 23.5}, "PBEsol against r²SCAN": {"on_each_member's_sign": {"agree": 2, "disagree": 0}, "on_each_pair's_order": {"agree": 1, "disagree": 0}, "mean_difference": 0.75, "mean_absolute_difference_as_percent_of_the_mean_size": 1.0, "mean_absolute_difference_in_changes_between_members_as_percent_of_their_mean_size": 64.7}}}, {"quantity": "the guest's mean stiffness against being moved alone, as a change in per cent from that of the atom that it replaces", "methods_and_checks": ["Each value is from VASP's force constants in that method, our T-matrix for one defect, and phono3py's Boltzmann equation, with our own sum over the three lowest branches. HSE06 and PBEsol take part of their force constants from r²SCAN, so the three aren't independent. Scattering by free carriers is left out, and for dopants that give them the measured added resistivity is typically four times r²SCAN's. For other impurities r²SCAN's is typically off by a factor of 1.6, either way. Both missed our pass mark of 1.5."], "members": [{"member": "4H-SiC", "note": "It's at 2a (0, 0, 0.1874).", "r²SCAN": -11.0, "HSE06": -14.0, "PBEsol": -12.0}, {"member": "3C-SiC", "r²SCAN": -11.0, "HSE06": -15.0, "PBEsol": -12.0}], "agreement": {"margin": 2.0, "all methods": {"on_each_member's_sign": {"agree": 2, "disagree": 0}, "on_each_pair's_order": {"agree": 0, "disagree": 0, "too_close_to_tell": 1}}, "HSE06 against r²SCAN": {"on_each_member's_sign": {"agree": 2, "disagree": 0}, "on_each_pair's_order": {"agree": 0, "disagree": 0, "too_close_to_tell": 1}, "mean_difference": -3.5, "mean_absolute_difference_as_percent_of_the_mean_size": 31.8, "mean_absolute_difference_in_changes_between_members_as_percent_of_their_mean_size": null}, "PBEsol against r²SCAN": {"on_each_member's_sign": {"agree": 2, "disagree": 0}, "on_each_pair's_order": {"agree": 0, "disagree": 0, "too_close_to_tell": 1}, "mean_difference": -1.0, "mean_absolute_difference_as_percent_of_the_mean_size": 9.1, "mean_absolute_difference_in_changes_between_members_as_percent_of_their_mean_size": null}}}]}